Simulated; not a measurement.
{"formula": "NiC2N4H2", "space_group": "Pnnm", "property": "lattice thermal conductivity", "of": {"temperature_K": 300}, "method": {"name": "the phonons' Boltzmann equation with three-phonon, four-phonon and isotope scattering but none by spins, and wave-like tunnelling between branches, on forces from r²SCAN", "program": "The DFT code, and phono3py 4.13, with our own scripts for the force constants, the four-phonon rates and the isotopes' scattering", "known_error": "In our test of r²SCAN near 300 K on 44 crystals that are bonded in three dimensions, it lay typically 13% above single crystals' measured values and 50% above polycrystals', and one in ten was off by a factor of 2. None of those was a metal or a magnet, or held hydrogen. Our first tests had four-phonon rates from the quartic constants alone. With this record's method, on r²SCAN's or r²SCAN+rVV10's forces from the DFT code, 68 crystals' conductivities near 300 K lay a median of 12% above their measured values, and missed them by a factor of 1.3 on average. Most of those have no molecular ion."}, "notes": ["The conductivity is a mean over directions, for the perfect lattice as it is at 0 K, whether or not that survives to this temperature.", "The force constants were fitted to the forces in 78 randomly displaced supercells, with Born charges found by perturbation theory with PBEsol+U, on the crystal as relaxed in that, with a U of 6.2 eV on Ni.", "The forces are those of the ferromagnetic state that was calculated, at 0 K. Heat that the spins carry is left out, and so is their scattering of phonons. That scattering would lower the lattice's part, above all where the spins are disordered. In our test at 300 K, MnF₂, MnO and MnTe, and NiO and Fe₂O₃ with a U, came out at 0.7 to 1.4 times their measured conductivities, but Cr₂O₃ at 3.4 times.", "The strongest bonds set the cubic forces' share, which says little of a loosely held atom.", "The carriers' medians are weighted by the heat that each mode carries, and that of the free path needn't be the product of the other two. These medians follow whichever modes still carry the heat, so more scattering can raise them.", "The carriers' speed along a direction is only its part that way, and the figures that name no direction are of the mean.", "Branches are counted from the lowest at each wavevector.", "The phonons' mesh has 455 wavevectors, and a listed mode's share of the heat is that of all its equivalent wavevectors together. The modes nearest Γ also stand for the longer waves that the mesh misses, so their shares, and those of the lowest frequencies, depend on the mesh.", "Tunnelling between branches is in the conductivity, and is left out of the shares of the heat and of the medians.", "Hydrogen's zero-point motion is large, and its effect on the force constants is left out. In our test, r²SCAN gave LiH 1.5 times its measured conductivity, and NaH 3 times a pressed pellet's.", "An element's sites are numbered in the order in which the structure lists them.", "The heat capacity and the diffusivity too are the vibrations' alone.", "Wavevectors q are in the reciprocal axes of the conventional cell.", "The remaining notes are on the crystal's structure and ground state.", "r²SCAN can choose the wrong magnetic order, or give one to a crystal that really has none."], "caution": "The crystal's structure or ground state is in some doubt; see the notes after the results.", "values": {"conductivity_W_per_m_K": 8.8, "conductivity_by_axis_W_per_m_K": {"a": 5.8, "b": 8.0, "c": 13}, "isotopically_pure_conductivity_W_per_m_K": 8.9, "conductivity_in_100_nm_grains_W_per_m_K": 6.6, "conductivity_by_axis_within_one_100_nm_grain_W_per_m_K": {"a": 4.1, "b": 6.1, "c": 9.5}, "frequency_below_which_heat_is_carried_in_100_nm_grains_cm-1": {"50%": 90, "90%": 202}, "percent_of_heat_by_the_lowest_three_branches_in_100_nm_grains": 61, "lattice_thermal_diffusivity_mm2_per_s": 3.8, "isochoric_heat_capacity_MJ_per_m3_K": 2.31, "heat_carriers": {"median_free_path_nm": 25, "median_speed_km_per_s": 3.5, "median_lifetime_ps": 6.5, "percent_of_heat_capacity_that_carries_half_the_heat": 2.5}, "heat_carriers_along_the_best_direction": {"median_speed_km_per_s": 3.4, "median_lifetime_ps": 5.7, "percent_of_heat_capacity_that_carries_half_the_heat": 1.5}, "heat_carriers_along_the_worst_direction": {"median_speed_km_per_s": 2.9, "median_lifetime_ps": 8.8, "percent_of_heat_capacity_that_carries_half_the_heat": 0.56}, "frequency_below_which_heat_is_carried_cm-1": {"50%": 72, "90%": 176}, "percent_of_heat_by_frequency_cm-1": {"0 to 25": 5, "25 to 50": 23, "50 to 75": 24, "75 to 100": 16, "100 to 125": 10, "125 to 150": 8, "150 to 175": 4, "175 to 200": 2, "200 to 225": 2, "225 to 250": 1, "over 250": 4}, "percent_of_heat_by_branch": {"1": 24, "2": 26, "3": 18, "4": 11, "5": 6, "6": 4, "7 to 54": 11}, "modes_that_carry_the_most_heat": [{"branch": 2, "at": "q = (1/7, 1/5, 1/13)", "equivalent_wavevectors": 8, "frequency_cm-1": 47, "speed_km_per_s": 4.8, "lifetime_ps": 14, "percent_of_heat": 2.2}, {"branch": 2, "at": "q = (0, 0, 1/13)", "equivalent_wavevectors": 2, "frequency_cm-1": 19, "speed_km_per_s": 2.5, "lifetime_ps": 140, "percent_of_heat": 2.1}, {"branch": 2, "at": "q = (1/7, 1/5, 0)", "equivalent_wavevectors": 4, "frequency_cm-1": 25, "speed_km_per_s": 2.9, "lifetime_ps": 62, "percent_of_heat": 1.9}, {"branch": 3, "at": "q = (1/7, 0, 1/13)", "equivalent_wavevectors": 4, "frequency_cm-1": 46, "speed_km_per_s": 5.2, "lifetime_ps": 16, "percent_of_heat": 1.6}, {"branch": 1, "at": "q = (1/7, 0, 1/13)", "equivalent_wavevectors": 4, "frequency_cm-1": 34, "speed_km_per_s": 3.9, "lifetime_ps": 28, "percent_of_heat": 1.6}, {"branch": 2, "at": "q = (1/7, 0, 0)", "equivalent_wavevectors": 2, "frequency_cm-1": 33, "speed_km_per_s": 4.4, "lifetime_ps": 37, "percent_of_heat": 1.5}, {"branch": 1, "at": "q = (1/7, 1/5, 1/13)", "equivalent_wavevectors": 8, "frequency_cm-1": 29, "speed_km_per_s": 2.7, "lifetime_ps": 29, "percent_of_heat": 1.4}, {"branch": 2, "at": "q = (2/7, 1/5, 1/13)", "equivalent_wavevectors": 8, "frequency_cm-1": 50, "speed_km_per_s": 4.7, "lifetime_ps": 11, "percent_of_heat": 1.4}], "heat_capacity_weighted_anharmonic_linewidth_percent_of_frequency": 1.8, "cubic_forces_at_classical_thermal_displacements_percent_of_harmonic": 16, "four_phonon_percent_of_heat_carrying_phonons_scattering": 8, "tunnelling_percent_of_conductivity": 4}, "structure": {"cell": {"a": 6.504, "b": 8.609, "c": 3.238}, "sites": [["Ni", "2a", 0, 0, 0], ["C", "4g", 0.174, 0.3418, 0], ["N", "4g", 0.0847, 0.224, 0], ["N", "4g", 0.2844, 0.4675, 0], ["H", "4g", 0.1971, 0.5656, 0]], "relaxed_in": "r²SCAN", "starting_structure": "a measured one from the Crystallography Open Database"}, "ground_state": {"method": "r²SCAN", "program": "dft", "energy_above_hull_meV_per_atom": 148, "magnetic_order": "ferromagnetic"}, "notes_on_the_results": {"notes": ["The isotopes' scattering is by Tamura's formula, with each atom's density of modes from our own sum over 18,518 wavevectors, in place of phono3py's widths.", "The four-phonon rates are our own sum of the golden rule. Beside the quartic constants, their amplitude has the cubic ones in second order, which cancel much of the quartic term where stiff bonds swing.", "Resonances, which the three-phonon rates already count, are subtracted from the four-phonon ones, and a rate that then falls below zero is set to zero.", "The conductivity would be 10% higher without four-phonon scattering, and 2% lower in the relaxation-time approximation.", "Our own correction for the longest sound waves, which phono3py's mesh samples poorly, gives 9% of the conductivity.", "The grains' walls are taken to scatter every phonon. The conductivity in grains includes 0.33 W/(m K) of tunnelling, which was calculated again with the walls' scattering added to the modes' widths. The values by axis within one grain include tunnelling.", "Tunnelling isn't calculated again for the mean values without four-phonon scattering and with one isotope of each element, but is held at 0.33 W/(m K).", "By the fitted force constants, the lowest optical mode at Γ is 60 cm⁻¹, moving the atoms mostly along c, with 58% of its kinetic energy on Ni and 40% on N (24% on N2 and 16% on N1); and the lowest mode of the waves that double the cell, at q = (1/2, 0, 0), is 36 cm⁻¹, moving the atoms mostly along c, with 48% of its kinetic energy on Ni, 40% on N (21% on N2 and 18% on N1) and 11% on C. Under 40 cm⁻¹ the fit can be off by tens of cm⁻¹, and can hide a weak instability. A mode can be low because its atoms are heavy, so these shares needn't show which atom is held most loosely.", "A separate calculation of its harmonic spectrum, by frozen waves, found no imaginary mode at its own wavevectors.", "The remaining notes are on the crystal's structure and ground state.", "Without a U, the gap in r²SCAN of a compound with moments on an open d shell can be several times too narrow."]}, "run_times": {"this_property": ["Drawing of randomly displaced supercells: 3 s on 4 vCPUs (AMD EPYC).", "r²SCAN single point, 82 runs (spin-polarised): from 7 s (72 atoms, 4 k-points) to 30 s (90 atoms, 12 k-points) on 16 vCPUs, summing to 18 min.", "PBEsol+U single point, 2 runs (18 atoms, spin-polarised): 6 s (60 k-points) and 10 s (192 k-points) on 4 vCPUs (AMD EPYC).", "PBEsol+U relaxation (18 atoms, 60 k-points, spin-polarised, 9 steps): 11 s on 16 vCPUs (AMD EPYC).", "PBEsol+U single point with band energies (18 atoms, 192 k-points, bands at 97 k-points, spin-polarised): 13 s on 16 vCPUs (AMD EPYC).", "PBEsol+U single point with band energies, 2 runs (18 atoms, 192 k-points, spin-polarised): 15 s (bands at 10 k-points) and 17 s (bands at 14 k-points) on 4 vCPUs (AMD EPYC).", "PBEsol+U DFPT permittivity and Born charges with their ground state (18 atoms, 84 k-points, further k-points of its own for the field's response, spin-polarised): 25 s on 16 vCPUs (AMD EPYC).", "phono3py and our own script, phonon Boltzmann transport with three-phonon scattering and randomly sampled four-phonon processes, after a fit of force constants to given forces (18 atoms, 455 three-phonon q-points): 36 min on 16 vCPUs (Intel Xeon).", "Together these used 15 vCPU-hours."]}}